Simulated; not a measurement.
{"formula": "Eu4OBr6", "space_group": "P6_3mc", "property": "barrier to an ion's migration", "of": {"ion": "Eu", "charge": 2, "mechanism": "vacancy", "path": "the easiest"}, "method": {"name": "HSE06 in a supercell, on paths from nudged elastic bands in the learned potential PET-OMat", "program": "The DFT code, with UPET 0.3.1 and ASE 3.30 for the paths", "known_error": "In our tests on 21 barriers of charged defects in insulators, nearly all of them vacancies, HSE06 missed the measured one by 0.16 eV on average and was too low in 17, where r²SCAN missed by 0.13 eV; none of those tests was on a magnet."}, "notes": ["The barrier is the least energy, above the lowest form of one isolated vacancy, at which the hops that were found join into an endless path. The energy to make the vacancy, its binding to other defects, and zero-point motion are left out.", "Each energy has its own size correction, for the strain between the defect and its periodic copies, which the potential finds in a cell of 264 atoms. By a sum over point charges, the charge's interaction with its copies makes the barrier too high by about 0.6 eV divided by the static permittivity, which wasn't calculated.", "HSE06 samples the supercell's whole zone with one special k-point.", "An element's sites are numbered in the order in which the structure lists them.", "The search follows a limited number of forms and hops, and can miss a lower path.", "Fixed settings of the search for hops, unless a run says otherwise: BFGS relaxes the defect's forms to 0.015 eV/Å or for 150 steps, whichever comes first. Each hop is first relaxed halfway along, in up to 5 of the roomiest ways past the atoms in between. Only hops that may bear on a barrier, and a few more, get a band, by one of those ways. Another way gets one only if its middle lies below that band's top, so a lower way can be missed. A band starts with 5 to 9 images between its ends, and has springs of 1 eV/Å² and the improved tangent. FIRE moves it to 0.3 eV/Å or for 25 steps, and then, with its top image climbing and looser limits for the others, to 0.04 eV/Å or for 80 steps. A band that passes a resting place is split there. A top image that hasn't settled is then moved on its own, by BFGS. A hop is given up if its ends relax to other places, if over 0.12 eV/Å is left on its top image, or if an atom jumps over 2.2 Å between images. In a larger cell BFGS relaxes each form and saddle to 0.01 eV/Å or for 110 steps, with a saddle kept from moving along its unstable mode, or along its band if none is found. It counts as lost there if its fastest atom's distance to one of its 4 nearest neighbours changes by over 0.3 Å. Any band still running 120 minutes into the search is stopped, and so is any relaxation at 180 minutes.", "Fixed settings of the denser bands in PET-OMat: up to 12 hops that still have no saddle, and may decide the easiest path or the barrier that was asked for, get such bands from two starts, and keep the lower. Those have 7 to 35 images between their ends, whatever number the run has set, and springs of 5 eV/Å². FIRE moves them whole for up to 250 steps, and only then do their top images climb, by BFGS. They are given up 220 minutes into the search, and in this potential the search's other two limits on time are 180 minutes longer than usual.", "Fixed settings of DFT's correction of a hop: it takes up to 10 quasi-Newton steps, which start from the potential's force constants and move no atom over 0.2 Å. They end once the next is predicted to change the energy by under 0.02 eV, or 0.06 after the last that is allowed, and that change is added. A saddle whose first forces reach 0.15 eV/Å (rms) is also tested by a step off it, if any step is left. HSE06 takes its own such steps after the semilocal functional's, from that one's geometry and force constants wherever it has settled the cell.", "The remaining notes are on the crystal's structure and ground state.", "r²SCAN can make the volume of a compound of divalent Eu 5% too small.", "r²SCAN puts europium's filled 4f states too high, so the real gap may be much wider than r²SCAN's.", "r²SCAN+rVV10 can choose the wrong magnetic order, or give one to a crystal that really has none."], "caution": "Some of these results are doubtful; see the notes after them.", "structure": {"cell": {"a": 9.734, "c": 7.421}, "sites": [["Eu", "2b", "1/3", "2/3", 0], ["Eu", "6c", 0.2002, 0.7998, 0.4151], ["O", "2b", "1/3", "2/3", 0.3149], ["Br", "6c", 0.1376, 0.8624, 0.028], ["Br", "6c", 0.4668, 0.5332, 0.7102]], "relaxed_in": "r²SCAN+rVV10", "starting_structure": "a measured one from the Crystallography Open Database"}, "values": {"barrier_eV": 1.77, "path_crosses_the_crystal": "in the ab plane", "hops_calculated_in_DFT": [{"between": "Eu2 and Eu2", "length_Å": 5.85, "direction": "along a", "saddle_above_the_lowest_form_eV": 1.77}, {"between": "Eu2 and Eu2", "length_Å": 5.02, "saddle_above_the_lowest_form_eV": 1.84}], "neighbours_of_the_moving_ion": {"at_the_limiting_saddle": "4 Br at 2.87 to 3.26 Å, 3 more Br at 3.47 to 3.83 Å and 1 O at 4.11 Å", "nearest_other_atom_there": "Eu at 4.24 Å", "nearest_Br_there_had_they_not_moved": "2.17 to 3.61 Å", "nearest_Br_when_it_is_on_its_lattice_site": "7 at 3.06 to 3.34 Å"}, "size_correction_in_the_barrier_eV": 0.01, "by_the_learned_potential_alone": {"barrier_eV": 1.6, "energies_along_the_limiting_hop_without_size_correction_eV": [0.2, 0.52, 1.25, 1.58, 1.26, 1.0, 1.24, 1.58, 1.09, 0.37, 0.2], "limiting_hop_bows_by_Å": 1.6}}, "ground_state": {"method": "r²SCAN+rVV10", "program": "dft", "energy_above_hull_meV_per_atom": 0, "magnetic_order": "ferromagnetic"}, "notes_on_the_results": {"notes": ["The supercell has 66 atoms and repeats every 12.2 Å, with the crystal's lattice held. The vacancy is made by removing Eu²⁺, against a uniform background charge, so no polaron goes with it. The lattice is r²SCAN+rVV10's, and HSE06's own could give another barrier. Nothing is added to HSE06 for the dispersion forces that the ground state's method has. The potential has no notion of charge, so its own energies may be those of another charge.", "The potential's own figures, the neighbours at the saddle and the size corrections come from structures that the learned potential PET-OMat relaxed and DFT didn't. The potential was trained on PBE, and has no notion of charge.", "As the potential relaxes it, without DFT, the vacancy is lowest at Eu1. It is 0.21 eV higher at Eu2.", "For the vacancy and the saddle, DFT's energy is that of a structure which the potential relaxed and DFT didn't, since DFT's forces on it were already small. The path also needs 1 other kind of hop, with a lower saddle, which this calculation left to the potential.", "In the potential, and before any correction for the cell's size, the limiting hop has a resting place on the way, 0.58 eV below the saddle.", "For comparison, r²SCAN+rVV10 by the DFT code puts the limiting saddle 1.78 eV above the same form of the vacancy, with the same correction for the cell's size, where HSE06 has 1.77. r²SCAN+rVV10's forces were already small for the vacancy and the saddle, which it left as the potential had relaxed them.", "The supercell's net moment is 161.0 μB with the vacancy at rest, and 161.0 at the saddle, where the moving Eu has 6.9. Each was started from one pattern of spins, and other states of the spins or orbitals, which weren't searched, could shift the barrier.", "On the vacancy and the saddle as the potential had relaxed them, HSE06 found forces of 0.03 and 0.04 eV/Å (rms), for which the change from relaxing, under 0.02 eV, was only estimated.", "Of 8 candidate hops, the potential has a finished band for 6. With no correction for the cell's size, it has the limiting hop's top at 1.58 eV. The lowest hops that this calculation left to the potential are one from Eu1 to Eu2, of 3.81 Å, with its top at 0.88 eV; one from Eu2 to Eu2, of 3.89 Å along a, at 1.27 eV; one from Eu1 to Eu2, of 4.94 Å, at 2.07 eV. Those with no finished band include one from Eu2 to Eu2, of 6.35 Å, whose roughly relaxed middle lies at 3.79 eV.", "HSE06's barrier was sought only for the easiest path. In the semilocal functional, the easiest path takes 1.78 eV, and joining hops into one network in all three directions takes 1.86 eV, by a calculation that rests partly on structures which only the potential relaxed. As the potential relaxes it, the path of the 1.86 eV hop bows 2.3 Å, so there may be other ways between its ends, which weren't followed.", "For such a defect a potential can be much farther from DFT than for a simple ion in a salt. To the potential this lattice is squeezed, with a mean pressure of 1.7 GPa, which can shift its own values. PET-OMat takes no spins as input, and learned mostly from parallel ones.", "In the supercell the potential has 1.58 eV for the saddle that limits its own easiest path, and on the same structures, with no atom moved, a second potential, MACE-MPA-0, has 1.69 eV."]}, "run_times": {"this_property": ["PBEsol+U single point (22 atoms, 2×2×2 k-mesh, spin-polarised): 20 s on 4 vCPUs (Intel Xeon).", "HSE06 single point, 5 runs (spin-polarised): from 48 s (22 atoms, 2×2×2 k-mesh) to 9.0 min (65 atoms, 1 k-point, charged cell) on 16 vCPUs (Intel Xeon), summing to 21 min.", "r²SCAN+rVV10 single point (22 atoms, 2×2×2 k-mesh, spin-polarised): 47 s on 4 vCPUs (Intel Xeon).", "r²SCAN+rVV10 single point, 4 runs (65 atoms, 1 k-point, spin-polarised, charged cell): 44 to 63 s each on 16 vCPUs (Intel Xeon), summing to 3.5 min.", "The learned potential PET-OMat, relaxations and nudged elastic bands for a vacancy's hops, then single points of the smaller cell in MACE-MPA-0 (65 atoms, at least 6 paths, minima and saddles relaxed again with 263 atoms): 6.5 min on 16 vCPUs (AMD EPYC).", "The learned potential PET-OMat, finite-difference Hessian to precondition DFT's steps, 3 runs (65 atoms): 27 to 30 s each on 4 vCPUs (Intel Xeon), summing to 85 s.", "Together these used 8.5 vCPU-hours."]}}